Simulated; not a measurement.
{"formula": "Ti6Os7Al16", "space_group": "Fm-3m", "property": "orbital make-up of the electronic states", "method": {"name": "r²SCAN, with Löwdin's projections of the states", "program": "our DFT code", "known_error": "In our tests on 61 crystals, our DFT code and VASP agreed within 0.05 eV on a centre and 1 point on a share nine times in ten, but another choice of orbitals often changes a share by 10 to 60% of itself, and typically moves a centre by 0.1 eV, or by 0.3 for an early metal's d and 0.7 for a metal's p."}, "notes": ["Our DFT code projects the states on free atoms' orbitals, made orthogonal by Löwdin's method, and our own script averages over energy, so counts and shares are approximate.", "A shell's centre is the mean energy of the middle 80% of its filled states, over all its element's atoms, and its marks are the means around their 10% and 90% points. Its count includes its share of the bonds, so a formally empty shell has one too.", "Energies are from the Fermi level, and states are counted down to −12 eV, or −17 for Ti 3d and Al 3p. A shell may have gaps between its marks, so its centre is a mean and needn't be a level. Weight in a distant band can pull a mark far out, and the centre too.", "Densities of states are of both spins, and are converged to about 5%, except beside narrow peaks and in dips. Those at the Fermi level are averaged over about 0.1 eV, so beside a steep edge they take in its tail.", "The rest of the states lies in shells that aren't named, such as most elements' outer s, or in no orbital, as between the atoms. Most metals' empty p shells aren't projected on, so their neighbours' counts and shares take in part of that weight.", "These states are calculated without spin–orbit coupling, which would split Os 5d."], "caution": "The crystal's structure or ground state is in some doubt; see the notes after the results.", "structure": {"cell": {"a": 12.12}, "sites": [["Ti", "24e", 0.284, 0, 0], ["Os", "4a", 0, 0, 0], ["Os", "24d", 0, 0.25, 0.25], ["Al", "32f", 0.1206, 0.1206, 0.1206], ["Al", "32f", 0.3424, 0.3424, 0.3424]], "relaxed_in": "r²SCAN", "starting_structure": "a calculated one from the Materials Project"}, "values": {"filled_shells": {"Ti 3d": {"electrons_per_atom": 2.9, "centre_eV": -1.63, "lower_mark_eV": -4.7, "upper_mark_eV": -0.2}, "Os 5d": {"electrons_per_atom": 7.4, "centre_eV": -2.83, "lower_mark_eV": -5.2, "upper_mark_eV": -1.0}, "Al 3p": {"electrons_per_atom": 2.2, "centre_eV": -3.88, "lower_mark_eV": -7.8, "upper_mark_eV": -0.9}}, "states_at_the_fermi_level_per_eV_per_atom": 0.55, "mean_states_per_eV_per_atom_in_ranges_from_the_fermi_level": {"−1.5 to 0 eV": 0.63, "−0.3 to 0 eV": 0.56, "0 to 0.3 eV": 0.56, "0 to 1.5 eV": 0.69}, "shares_at_the_fermi_level_percent": {"Ti 3d": 48, "Os 5d": 25, "Al 3p": 19, "the rest": 8}, "states_at_the_fermi_level_per_eV_per_atom_of_its_element": {"Ti 3d": 1.26, "Os 5d": 0.56, "Al 3p": 0.19}}, "ground_state": {"method": "r²SCAN", "program": "our DFT code", "energy_above_hull_meV_per_atom": 92, "magnetic_order": "antiferromagnetic"}, "notes_on_the_results": {"notes": ["Within 1.5 eV of the Fermi level the density of states, per eV and atom and averaged over about 0.1 eV, is highest (0.90) at +0.50 eV. Within 1.5 eV of the Fermi level it is lowest (0.47) at −0.30 eV.", "The remaining notes are on the crystal's structure and ground state.", "Only some starts reach its moments, and DFT often gives such a metal moments that the real one lacks, so this one's may not be real.", "In its magnetic order, a distortion strains the crystal by up to 0.3% and shifts atoms by up to 0.01 Å, which is averaged out in the structure that is given."]}, "run_times": {"this_property": ["Our DFT code, r²SCAN single point with density of states (58 atoms, 48 k-points, 384-point k-mesh for the density of states, spin-polarised): 7.5 min on 16 vCPUs (AMD EPYC)."]}}